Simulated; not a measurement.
{"formula": "In2TeO6", "space_group": "P321", "property": "surface energy and band edges", "of": {"face": "(1 1 -2 1)", "terminations": ["O, with O at 0.17 Å and 2 O at 0.46 Å beneath it as cut", "O, with O at 0.26 Å and TeO3 at 0.58 Å beneath it as cut"]}, "method": {"name": "r²SCAN on a slab", "program": "dft"}, "notes": ["The cut breaks 8.8 In–O (2.11 to 2.23 Å) and 2.9 Te–O (1.92 to 1.93 Å) bonds per nm², for the two new faces together.", "The slab's two sides differ, so its energy and stress are their means, and any pair of numbers is in the order of the terminations.", "The slab is bare and stoichiometric. A learned potential (PET-OMat) chose its cut.", "The values leave out spin–orbit coupling.", "The remaining notes are on the crystal's structure and ground state.", "The gap of an oxide of Zn, Cd, In or tetravalent Sn in r²SCAN is often half the real one."], "caution": "Some of these results are doubtful; see the notes after them.", "values": {"mean_surface_energy_J_per_m2": null, "ionisation_energy_eV": null, "electron_affinity_eV": null}, "structure": {"cell": {"a": 8.923, "c": 4.845}, "sites": [["In", "3e", 0.3698, 0, 0], ["In", "3f", 0.7065, 0, 0.5], ["Te", "1a", 0, 0, 0], ["Te", "2d", "1/3", "2/3", 0.4913], ["O", "6g", 0.0864, 0.2059, 0.2194], ["O", "6g", 0.1285, 0.5887, 0.2677], ["O", "6g", 0.2206, 0.46, 0.7148]], "relaxed_in": "r²SCAN", "starting_structure": "a calculated one from the Materials Project", "slab": {"atoms": 162, "thickness_A": 19.7, "surface_cell": {"a": 10.15, "b": 10.15, "gamma": 99.1}}}, "ground_state": {"method": "r²SCAN", "program": "dft", "energy_above_hull_meV_per_atom": 0, "magnetic_order": "none"}, "notes_on_the_results": {"notes": ["As cut, the slab has an electric field inside, from a polar cut or from charge that passes between its sides, and it wasn't relaxed. Another termination of this face needn't have one. Such a field tilts a slab's levels, and makes its energy depend on its thickness. So its figures are unreliable, and none is given as a value.", "The remaining notes are on the crystal's structure and ground state.", "An estimate puts this formula's other structure higher. It rests on a stored DFT result in the DFT code's r²SCAN+rVV10, shifted by a fit to the scale of the DFT code's r²SCAN. Only the shift depends on a structure that a learned potential relaxed."], "on_the_method": {"known_error": "None applies, since it gives no value."}}, "run_times": {"this_property": ["The learned potential PET-OMat, first guess at the structure, which DFT may not use (27 atoms): 11 s on 4 vCPUs (AMD EPYC).", "The learned potential PET-OMat, screening and relaxations of candidate slabs, 6 runs: from 1.8 min (at most 128 atoms, 1 face) to 7.3 min (at most 200 atoms, 5 faces) on 16 vCPUs, summing to 25 min.", "r²SCAN single point, 11 runs: from 17 s (81 atoms, 3 k-points, cell with vacuum) to 12 min (162 atoms, 36 k-points, cell with vacuum) on 16 vCPUs (AMD EPYC), summing to 22 min.", "r²SCAN single point, 4 runs (27 atoms): from 19 s (45 k-points) to 84 s (120 k-points) on 4 vCPUs (AMD EPYC), summing to 2.9 min.", "r²SCAN single point, 2 runs: 4 s (81 atoms, 10 k-points, cell with vacuum) and 8 s (27 atoms, 720 k-points) on one H100 GPU.", "r²SCAN single point (27 atoms, 60 k-points): 29 s on 4 vCPUs (Intel Xeon Platinum 8375C).", "r²SCAN relaxation in a fixed cell, 3 runs (8 k-points, cell with vacuum): from 31 s (54 atoms, 5 steps) to 1.7 min (135 atoms, 6 steps) on 16 vCPUs (AMD EPYC), summing to 3.2 min.", "r²SCAN single point with band energies, 2 runs (bands at 22 k-points, cell with vacuum): 1.8 min (81 atoms, 24 k-points) and 2.9 min (135 atoms, 10 k-points) on 16 vCPUs (AMD EPYC).", "r²SCAN single point with band energies (27 atoms, 36 k-points, bands at 1 k-point): 17 s on 4 vCPUs (AMD EPYC).", "HSE06 single point with band energies (27 atoms, 36 k-points, bands at 1 k-point): 87 s on 16 vCPUs (Intel Xeon).", "HSE06 single point, 2 runs (cell with vacuum): 1.9 min (81 atoms, 3 k-points) and 1.9 min (54 atoms, 8 k-points) on 16 vCPUs (AMD EPYC).", "r²SCAN relaxation in a fixed cell (81 atoms, 8 k-points, cell with vacuum, 5 steps): 51 s on 16 vCPUs (AMD EPYC).", "Together these used 17 vCPU-hours and 11 s of an H100.", "These runs were for 4 cuts of its faces together."]}}